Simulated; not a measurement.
{"formula": "Pt6AgSn", "space_group": "P4/mmm", "property": "Bader charges", "method": {"name": "r²SCAN, with Bader's analysis of the density", "program": "our DFT code", "known_error": "In our tests on over 100 crystals, our DFT code's and VASP's mean charges of an element differed by 0.01 e in the median, and by about 0.3 e at most, in perchlorates, where our DFT code's match a calculation with all the electrons."}, "notes": ["Sites are numbered by element in the order of the structure's list, and are given only where an element's atoms differ by 0.05 e or more.", "A Bader charge is not an oxidation state: in a salt it's usually smaller, and in an alloy it also counts how the atoms share the space.", "Our own script averages the atoms' charges, and gives any maximum of the density on a bond between two like atoms of a non-metal or metalloid to those atoms.", "Electrons between the atoms, as in an electride, count as an atom's unless the density has a maximum there.", "The values leave out spin–orbit coupling."], "values": {"mean_charges_e": {"Pt": -0.27, "Ag": 0.33, "Sn": 1.3}, "charges_of_unlike_sites_e": {"Pt1": -0.14, "Pt2": -0.38, "Pt3": -0.27}, "mean_basin_volumes_Å3": {"Pt": 16.8, "Ag": 13.6, "Sn": 13.1}}, "structure": {"cell": {"a": 4.017, "c": 7.913}, "sites": [["Pt", "1a", 0, 0, 0], ["Pt", "1b", 0, 0, 0.5], ["Pt", "4i", 0, 0.5, 0.2504], ["Ag", "1c", 0.5, 0.5, 0], ["Sn", "1d", 0.5, 0.5, 0.5]], "relaxed_in": "r²SCAN", "starting_structure": "a calculated one from the Alexandria database"}, "ground_state": {"method": "r²SCAN", "program": "our DFT code", "energy_above_hull_meV_per_atom": 48, "magnetic_order": "none"}, "run_times": {"this_property": ["Our DFT code, r²SCAN single point with Bader charges (8 atoms, 648 k-points): 20 s on 4 vCPUs (AMD EPYC)."]}}